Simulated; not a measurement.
{"formula": "ZnBeS2", "space_group": "Pmn2_1", "property": "lattice thermal conductivity", "of": {"temperature_K": 300}, "method": {"name": "the phonons' Boltzmann equation with three-phonon, four-phonon and isotope scattering, and wave-like tunnelling between branches, on forces from r²SCAN", "program": "The DFT code, phono3py 4.13 and FourPhonon 1.3, with our own scripts for the force constants", "known_error": "In our test of r²SCAN near 300 K on 44 crystals that are bonded in three dimensions, it lay typically 13% above single crystals' measured values and 50% above polycrystals', and one in ten was off by a factor of 2."}, "notes": ["Zn and Be are ordered here on sites with like surroundings, over which a real sample may mix them at random. The conductivity is the ordered model's. Scattering by disorder is left out, so the disordered alloy's may be several times lower, above all where it mixes unlike masses.", "The conductivity is a mean over directions, for the perfect lattice as it is at 0 K, whether or not that survives to this temperature.", "The force constants were fitted to the forces in 178 randomly displaced supercells, with Born charges found by perturbation theory with r²SCAN.", "The strongest bonds set the cubic forces' share, which says little of a loosely held atom.", "The carriers' medians are weighted by the heat that each mode carries, and that of the free path needn't be the product of the other two. These medians follow whichever modes still carry the heat, so more scattering can raise them.", "Branches are counted from the lowest at each wavevector.", "The phonons' mesh has 1,309 wavevectors, and a listed mode's share of the heat is that of all its equivalent wavevectors together. The modes nearest Γ also stand for the longer waves that the mesh misses, so their shares, and those of the lowest frequencies, depend on the mesh.", "The grains' walls are taken to scatter every phonon. The values by axis within one grain include tunnelling.", "An element's sites are numbered in the order in which the structure lists them.", "Wavevectors q are in the reciprocal axes of the conventional cell.", "The remaining notes are on the crystal's structure and ground state.", "The gap in r²SCAN is typically 20 to 30% too narrow, by our tests."], "structure": {"cell": {"a": 3.614, "b": 7.277, "c": 5.126}, "sites": [["Zn", "2a", 0, 0.1368, 0], ["Be", "2a", 0, 0.6152, 0.0033], ["S", "2a", 0, 0.393, 0.2715], ["S", "2a", 0, 0.859, 0.2216]], "relaxed_in": "r²SCAN", "starting_structure": "a calculated one from the Alexandria database"}, "values": {"conductivity_W_per_m_K": 20, "conductivity_by_axis_W_per_m_K": {"a": 24, "b": 18, "c": 18}, "isotopically_pure_conductivity_W_per_m_K": 21, "conductivity_in_100_nm_grains_W_per_m_K": 7.6, "conductivity_by_axis_within_one_100_nm_grain_W_per_m_K": {"a": 11, "b": 5.6, "c": 6.4}, "frequency_below_which_heat_is_carried_in_100_nm_grains_cm-1": {"50%": 84, "90%": 227}, "percent_of_heat_by_the_lowest_three_branches_in_100_nm_grains": 60, "lattice_thermal_diffusivity_mm2_per_s": 9.9, "isochoric_heat_capacity_MJ_per_m3_K": 2.02, "heat_carriers": {"median_free_path_nm": 240, "median_speed_km_per_s": 3.4, "median_lifetime_ps": 60, "percent_of_heat_capacity_that_carries_half_the_heat": 0.5}, "frequency_below_which_heat_is_carried_cm-1": {"50%": 55, "90%": 155}, "percent_of_heat_by_frequency_cm-1": {"0 to 25": 7, "25 to 50": 34, "50 to 75": 30, "75 to 100": 12, "100 to 125": 2, "125 to 150": 3, "150 to 175": 3, "175 to 200": 2, "200 to 225": 2, "over 225": 4}, "percent_of_heat_by_branch": {"1": 34, "2": 25, "3": 24, "4": 3, "5": 2, "6": 1, "7 to 24": 11}, "modes_that_carry_the_most_heat": [{"branch": 3, "at": "q = (1/17, 1/7, 0)", "equivalent_wavevectors": 4, "frequency_cm-1": 52, "speed_km_per_s": 6.0, "lifetime_ps": 130, "percent_of_heat": 3.5}, {"branch": 3, "at": "q = (1/17, 0, 0)", "equivalent_wavevectors": 2, "frequency_cm-1": 36, "speed_km_per_s": 6.4, "lifetime_ps": 200, "percent_of_heat": 3.1}, {"branch": 3, "at": "q = (0, 0, 1/11)", "equivalent_wavevectors": 2, "frequency_cm-1": 37, "speed_km_per_s": 6.1, "lifetime_ps": 190, "percent_of_heat": 3.0}, {"branch": 3, "at": "q = (1/17, 1/7, 1/11)", "equivalent_wavevectors": 8, "frequency_cm-1": 67, "speed_km_per_s": 5.9, "lifetime_ps": 61, "percent_of_heat": 2.9}, {"branch": 3, "at": "q = (0, 1/7, 0)", "equivalent_wavevectors": 2, "frequency_cm-1": 44, "speed_km_per_s": 6.6, "lifetime_ps": 120, "percent_of_heat": 2.7}, {"branch": 1, "at": "q = (1/17, 1/7, 1/11)", "equivalent_wavevectors": 8, "frequency_cm-1": 32, "speed_km_per_s": 3.2, "lifetime_ps": 180, "percent_of_heat": 2.6}, {"branch": 2, "at": "q = (1/17, 0, 1/11)", "equivalent_wavevectors": 4, "frequency_cm-1": 29, "speed_km_per_s": 3.7, "lifetime_ps": 200, "percent_of_heat": 1.9}, {"branch": 2, "at": "q = (1/17, 0, 0)", "equivalent_wavevectors": 2, "frequency_cm-1": 24, "speed_km_per_s": 4.3, "lifetime_ps": 280, "percent_of_heat": 1.9}], "heat_capacity_weighted_anharmonic_linewidth_percent_of_frequency": 0.74, "cubic_forces_at_classical_thermal_displacements_percent_of_harmonic": 17, "four_phonon_percent_of_heat_carrying_phonons_scattering": 6, "tunnelling_percent_of_conductivity": 0}, "ground_state": {"method": "r²SCAN", "program": "dft", "energy_above_hull_meV_per_atom": 25, "magnetic_order": "none"}, "notes_on_the_results": {"notes": ["The conductivity would be 7% higher without four-phonon scattering, and 1% lower in the relaxation-time approximation.", "Our own correction for the longest sound waves, which phono3py's mesh samples poorly, gives 15% of the conductivity.", "By the fitted force constants, the lowest optical mode at Γ is 89 cm⁻¹, moving the atoms mostly along a, with 78% of its kinetic energy on Zn and 22% on S (21% on S2); and the lowest mode of the waves that double the cell, at q = (0, 1/2, 0), is 60 cm⁻¹, moving the atoms mostly along a, with 70% of its kinetic energy on Zn and 29% on S (27% on S2). A mode can be low because its atoms are heavy, so these shares needn't show which atom is held most loosely.", "A separate calculation of its harmonic spectrum, by frozen waves, found no imaginary mode at its own wavevectors."]}, "run_times": {"this_property": ["Drawing of randomly displaced supercells: 1 s on 4 vCPUs (Intel Xeon).", "r²SCAN single point, 134 runs: from 6 s (24 atoms, 12 k-points) to 18 s (40 atoms, 10 k-points) on 4 vCPUs (AMD EPYC), summing to 27 min.", "r²SCAN single point, 48 runs: from 5 s (32 atoms, 18 k-points) to 13 s (40 atoms, 3×3×3 k-mesh) on 16 vCPUs (AMD EPYC), summing to 6.6 min.", "r²SCAN DFPT permittivity and Born charges with their ground state (8 atoms, 80 k-points, further k-points of its own for the field's response): 31 s on 4 vCPUs (AMD EPYC).", "phono3py and FourPhonon, phonon Boltzmann transport with three-phonon scattering and randomly sampled four-phonon processes, after a fit of force constants to given forces (8 atoms, 1,309 three-phonon q-points): 3.0 min on 16 vCPUs (AMD EPYC).", "Together these used 4.4 vCPU-hours."]}}